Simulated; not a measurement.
{"formula": "NaGaTeO5", "space_group": "C2/c", "property": "refractive index and optical absorption", "method": {"name": "r²SCAN by independent particles, moved to HSE06's gap, without excitons, local fields, phonons or spin–orbit coupling", "program": "dft", "known_error": "In our tests on 54 crystals with direct gaps over 1.2 eV, it missed the refractive index measured below the gap by 3% on average, while Abbe numbers were about a quarter too high, and absorption near the edge was often only half the measured."}, "notes": ["If p, d or f levels of Te form a band edge, spin–orbit coupling mixes them, which can brighten a weak or forbidden transition, though not one that parity forbids, and can shrink the spread between polarisations.", "The onsets share the error of HSE06's gap. In our tests on 31 oxides and halides of Zn, Cd, Ga, In, Ge, Sn or Sb, HSE06's gap was nearly always narrower than the measured one, by 0.55 eV on average.", "The remaining notes are on the crystal's structure and ground state.", "The gap in r²SCAN is typically 20 to 30% too narrow, by our tests."], "values": {"refractive_index_at_long_wavelengths": 1.79, "electronic_permittivity": 3.21, "refractive_index_at_589_nm": 1.82, "refractive_index_at_589_nm_by_polarisation": {"at 57° from c": 1.82, "at 32° from a": 1.82, "along b": 1.83}, "birefringence_at_long_wavelengths": 0.015, "birefringence_at_589_nm": 0.012, "abbe_number": 36, "onset_of_direct_absorption_at_1_per_μm_eV": 4.35, "onset_above_band_gap_eV": 0.65, "onset_of_direct_absorption_at_10_per_μm_eV": 4.93, "direct_absorption_at_589_nm_per_μm": 0, "efficiency_of_an_ideal_solar_cell_0.5_μm_thick_by_direct_absorption_percent": 0.0}, "structure": {"cell": {"a": 6.675, "b": 8.992, "c": 7.277, "beta": 114.9}, "sites": [["Na", "4e", 0, 0.3353, 0.25], ["Ga", "4e", 0, 0.6908, 0.25], ["Te", "4a", 0, 0, 0], ["O", "4e", 0, 0.0766, 0.25], ["O", "8f", 0.1095, 0.1922, 0.6075], ["O", "8f", 0.2019, 0.4397, 0.9243]], "relaxed_in": "r²SCAN", "starting_structure": "a calculated one from the Alexandria database"}, "ground_state": {"method": "r²SCAN", "program": "dft", "energy_above_hull_meV_per_atom": 0, "magnetic_order": "none"}, "notes_on_the_results": {"notes": ["Every transition is moved up by 1.12 eV, which makes the least direct gap 3.70 eV, as in HSE06. That is also its band gap.", "The transition across r²SCAN's least direct gap, at Γ, is forbidden or nearly so: its Kane energy 2|p|²/m is under 0.01 eV. The first transition at that point whose mean Kane energy is 1 eV or more lies 0.62 eV higher.", "Direct absorption that is under 1 per μm, but can still matter in a thick piece, begins at the least direct gap of 3.70 eV.", "Some polarisation reaches 1 per μm at 4.32 eV, and at 4.56 eV all of them do, a spread of 0.23 eV. The first polarisation lies nearly perpendicular to the ab plane and the last along b, 90° apart.", "Up to 11 eV, the mean ε₂, smoothed by 0.1 eV, has peaks of 1.7 at 6.2 eV and 3.8 at 10.5 eV."]}, "run_times": {"this_property": ["HSE06 single point with band energies (16 atoms, 48 k-points, bands at 2 k-points): 14 s on 16 vCPUs (AMD EPYC).", "r²SCAN single point with independent-particle optics (16 atoms, 100 k-points, 113 bands, k·p interpolation between the k-points): 1.8 min on 4 vCPUs (Intel Xeon).", "r²SCAN single point with independent-particle optics (16 atoms, 100 k-points, 1 k-point for the optics, 25 empty bands): 34 s on 4 vCPUs (Intel Xeon).", "Together these used 13 vCPU-minutes."]}}